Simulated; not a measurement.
{"material": "amorphous Al₅₁Si₃₇P₁₂ oxide", "nominal_atomic_percent": {"Al": 18.18, "O": 64.35, "P": 4.28, "Si": 13.19}, "how_its_cells_were_made": "The learned potential PET-MAD-S 1.6 cooled 6 melts of about 98 atoms (starting temperature 3700 to 4500 K) at 82 to 99 K/ps, with its pressure corrected to DFT's, to 45% of their starting temperature, and then to 300 K in a few ps. VASP, in r²SCAN+rVV10 without spin, then relaxed each glass's atoms and volume at 0 K. Springs kept the hot anions from pairing. So fast a quench leaves more disorder than a real glass has, and the composition may really crystallise or unmix.", "cell": "Number 3 of 6. One cell's values scatter about the glass's.", "atoms_in_the_cell": {"Al": 18, "O": 63, "P": 4, "Si": 13}, "structure": {"method": "A learned potential's quench, last relaxed in r²SCAN+rVV10 by our DFT code.", "cubic_cell_side_angstrom": 10.742, "positions_angstrom": {"Al": [[6.88, 3.36, 3.41], [10.12, 8.05, 2.89], [8.22, 4.71, 10.31], [6.49, 9.87, 4.35], [0.45, 3.65, 5.57], [1.28, 9.64, 6.57], [3.88, 2.07, 9.99], [10.34, 7.93, 7.54], [5.42, 7.78, 9.32], [2.59, 1.1, 5.89], [4.36, 10.04, 7.78], [0.71, 1.4, 0.01], [0.49, 0.9, 3.93], [2.57, 4.92, 0.08], [5.85, 4.91, 5.95], [7.93, 3.29, 6.43], [0.57, 3.55, 2.45], [3.95, 3.79, 1.97]], "O": [[4.22, 9.01, 9.08], [8.9, 6.84, 3.05], [4.78, 5.26, 1.95], [3.01, 7.23, 4.7], [7.45, 4.9, 2.79], [8.17, 2.39, 2.8], [0.86, 8.06, 10.66], [0.94, 9.25, 8.3], [8.41, 0.59, 1.07], [2.78, 6.29, 7.08], [0.98, 7.6, 2.48], [9.93, 8.74, 4.44], [5.39, 6.14, 4.87], [7.22, 5.77, 9.34], [2.73, 9.29, 1.3], [0.65, 2.68, 3.99], [3.34, 5.28, 9.23], [2.17, 4.07, 1.96], [5.15, 2.84, 2.89], [9.37, 4.86, 8.85], [6.9, 8.42, 8.69], [1.16, 5.25, 5.25], [0.5, 2.11, 9.2], [0.99, 7.87, 6.16], [2.9, 6.66, 0.9], [7.73, 0.18, 9.03], [3.78, 3.5, 0.24], [5.22, 8.82, 4.94], [2.55, 1.1, 0.28], [7.27, 2.36, 7.72], [6.65, 3.5, 5.13], [9.53, 9.28, 1.81], [1.4, 0.02, 5.14], [4.65, 7.69, 2.74], [3.96, 0.58, 2.43], [5.46, 1.49, 9.64], [3.59, 1.85, 4.75], [1.02, 4.25, 7.85], [10.06, 9.75, 6.6], [5.96, 0.76, 4.21], [0.4, 6.7, 8.48], [2.91, 10.46, 6.95], [3.01, 2.34, 8.52], [1.27, 0.47, 2.43], [9.56, 3.42, 6.0], [7.84, 9.74, 5.46], [8.86, 7.05, 7.24], [5.65, 0.3, 7.34], [10.46, 2.34, 1.27], [7.57, 9.21, 0.3], [8.14, 3.11, 0.19], [10.0, 4.66, 2.72], [8.8, 5.74, 0.84], [7.23, 9.7, 2.71], [4.5, 4.48, 7.04], [0.88, 4.84, 10.39], [1.43, 2.31, 6.52], [0.15, 10.56, 10.59], [5.04, 6.65, 8.0], [7.38, 4.98, 6.89], [9.62, 0.45, 4.5], [9.46, 8.83, 9.23], [5.39, 7.22, 0.21]], "P": [[8.17, 9.88, 1.54], [9.33, 9.87, 5.24], [3.92, 5.64, 7.88], [8.78, 5.51, 2.35]], "Si": [[6.52, 1.14, 8.43], [1.5, 2.71, 8.12], [0.25, 9.24, 9.75], [0.28, 5.21, 8.94], [7.91, 9.38, 9.42], [1.83, 7.93, 1.18], [8.75, 2.17, 1.34], [1.93, 6.59, 5.72], [2.63, 0.11, 1.65], [8.15, 5.87, 8.02], [4.56, 6.75, 1.45], [4.66, 1.41, 3.64], [4.6, 7.44, 4.36]]}}, "density": {"method": "The volume that VASP's r²SCAN+rVV10 gave after the learned potential's quench.", "known_error": "It was 4% from the measured density (root mean square) in 45 oxide glasses and dense films.", "g_per_cm3": 2.66}, "thermal_conductivity": {"method": "Calculated by the harmonic theory of Allen and Feldman, in r²SCAN+rVV10 without spin, by our plane-wave PAW DFT code. That relaxed the cell's atoms again at its volume, to 0.003 eV/Å, and found its force constants by perturbation theory, at 500 eV and Γ. They were interpolated to 4×4×4 wavevectors, with the long-ranged forces of the Born charges. A mode's diffusivity sums its couplings to the others by the heat flux, and we gave that sum's delta function a Gaussian's standard deviation of 1.5 meV, which is four spacings of the lower half of the modes. The modes have Bose–Einstein statistics, and the structure is frozen at every temperature. Anharmonicity, the long free paths of sound waves, any electrons' heat and a film's interfaces are left out.", "known_error": "It usually reads low, and it failed its check on films. For about 55 bulk oxide glasses at room temperature, it gave a median 0.8 of the measured value, and 0.65 to 1.1 for eight in ten. About a quarter of those were measured as diffusivities, which we multiplied by our own heat capacities. For 19 oxide and nitride films the median was 0.8 too, but that range was 0.5 to 1.6, and it predicted the changes between one laboratory's films no better than assuming none. In–Zn and In–Ga–Zn oxides read 0.45 to 0.75, and no oxide of Hf or Zr could be checked. Other temperatures are nearly unchecked, and the cold values can be much lower still, as Si₃N₄'s was at 100 K.", "at_300_k_w_per_m_k": 0.999, "along_x_y_and_z_at_300_k_w_per_m_k": [0.995, 1.01, 0.989], "by_temperature_w_per_m_k": {"100 K": 0.469, "150 K": 0.67, "200 K": 0.814, "250 K": 0.92, "300 K": 0.999, "400 K": 1.11, "500 K": 1.17, "600 K": 1.22}}, "dielectric_response": {"method": "Perturbation theory in r²SCAN+rVV10 by our DFT code, on a shifted 2×2×2 mesh, with the ions' part from the harmonic modes at Γ. One soft mode can dominate that part in a cell.", "known_error": "These weren't themselves checked against measurements. In 356 oxide cells both constants were a median 2% above those of a method in VASP, whose static constant erred by about 25% against measured oxides. That one was 1.6 to 1.8 times too high for five of nine films with much La or Zr, and only 0.4 to 0.6 of the four highest measured constants, those of Nb₂O₅, SrTa₂O₆, LaLuO₃ and a bismuth borate.", "electronic_dielectric_constant": 2.46, "static_dielectric_constant": 5.53, "mean_born_charges_e": {"Al": 2.76, "O": -1.67, "P": 3.53, "Si": 3.19}}, "run_times": ["r²SCAN+rVV10 relaxation, perturbation theory with a field and Allen–Feldman sums in our DFT code (98 atoms): 415 s on 16 vCPUs (AMD EPYC)."]}